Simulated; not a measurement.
{"material": "amorphous Si₆₃N₂₆H₁₁ at 2.630 g/cm³", "family": "covalent amorphous films", "design": {"base": "Si", "second": "N", "second_percent": 26, "third": "H", "third_percent": 11, "fourth": null, "fourth_percent": 0, "packing": 104}, "nominal_atomic_percent": {"H": 11.0, "N": 26.0, "Si": 63.0}, "method": "One cell of this glass, which learned potentials quenched from the melt and DFT then relaxed. One cell's values scatter about the glass's. Springs hindered gas molecules from forming while it was hot, and where there is Si they also hinder any O from bonding to C or H. The density is an input. So fast a quench leaves far more dangling bonds than a real film has, and the composition may really crystallise or unmix. VASP then calculated the cells in r²SCAN+rVV10 at one k-point, without spin. A cell counts as relaxed if no force is over 0.15 eV/Å. A learned potential proposes how the ions follow a strain or a field, and directions in which it slides are pinned. That can leave one cell's modulus a fifth too high. The moduli are Voigt's averages, an upper bound. Neighbours are counted within 0.4 Å of the sum of their covalent radii but not across four-membered rings, and their means are over the atoms other than hydrogen. The mean bond length averages each kind of bond's median, and leaves out bonds to hydrogen. The formation energy is from the elements' crystals and molecules, whose runs had their own cutoff and k-meshes, with no correction. The electrons' responses are plain r²SCAN's. The spectrum is of independent electrons on a finer mesh, with the empty bands raised by HSE06's shift. The index is at 633 nm, from ε∞ in a finite field, with that spectrum's dispersion. A defect's absorption can pull a cell's index below √ε∞.", "check_against_measurements": {"summary": "Against measurements on deposited films, at their measured densities, this method's mean error, and its root-mean-square error in a change, were: Young's modulus 15% high and 31% (9 cases, and 4 with no value); index 31% high and 76% (10 cases, and 7 with no value); dielectric constant κ 4% low and 23% (13 cases, and 1 with no value). Over amorphous materials of all sorts, they were 1% high and 2% for 50 bond lengths, and 1% high and 13% for 53 coordination numbers. The index did no better than predicting no change. No formation energy or thermal conductivity was compared.", "properties": {"Young's modulus": {"bar": "missed, with an error in a change of 31%, against a bar of 22% and 143% for predicting no change", "least_change_taken_as_resolved": "37%"}, "dielectric constant κ": {"bar": "missed, with an error in a change of 23%, against a bar of 15% and 40% for predicting no change", "least_change_taken_as_resolved": "27%"}, "mean bond length": {"bar": "missed, with an error in a change of 2.7% among films, against a bar of 2% and 22% for predicting no change", "least_change_taken_as_resolved": "4%"}, "mean coordination number": {"bar": "missed, with an error in a change of 13% (15% among films), against a bar of 10% and 69% for predicting no change", "least_change_taken_as_resolved": "17%"}}, "failed": {"refractive index": "an error in a change of 76%, against a bar of 3.5% and 18% for predicting no change"}}, "doubts": ["Its gap in r²SCAN is under 0.25 eV on the spectrum's finer mesh, and defect levels often inflate such a cell's ε∞, which here is 11.6."], "atoms_in_the_cell": {"H": 12, "N": 28, "Si": 68}, "density_g_per_cm3": 2.63, "youngs_modulus_gpa": 149.02, "mean_coordination": 3.688, "mean_bond_length_angstrom": 2.041, "formation_energy_ev_per_atom": -0.292, "pressure_gpa": 4.397, "static_dielectric_constant": 15.446, "refractive_index": 3.116, "bulk_modulus_gpa": 99.349, "shear_modulus_gpa": 59.608, "electronic_dielectric_constant": 11.647, "hse06_gap_between_levels_at_gamma_ev": 0.659, "failures": [], "structure_from_the_learned_potential": {"cubic_cell_side_angstrom": 11.347, "positions_angstrom": {"H": [[8.272, 3.802, 2.616], [1.202, 9.143, 5.975], [0.19, 1.913, 3.566], [1.365, 7.36, 8.843], [9.305, 9.082, 6.199], [10.787, 7.947, 4.957], [0.871, 5.388, 9.858], [5.138, 4.412, 5.061], [3.624, 1.547, 0.751], [10.259, 3.737, 2.752], [6.176, 10.27, 0.514], [4.561, 10.637, 5.94]], "N": [[10.414, 4.438, 5.147], [6.594, 2.306, 5.886], [5.593, 5.693, 10.504], [4.235, 7.483, 5.522], [3.979, 2.684, 6.394], [4.627, 11.343, 10.24], [5.544, 6.894, 7.912], [7.785, 5.406, 8.835], [5.263, 9.661, 8.113], [10.081, 3.71, 9.381], [6.803, 8.465, 5.97], [8.765, 6.49, 6.447], [11.134, 1.78, 6.417], [0.427, 4.657, 7.486], [5.443, 4.078, 8.292], [8.775, 3.659, 6.941], [3.262, 5.416, 7.296], [7.639, 2.578, 9.206], [1.639, 3.719, 5.632], [5.48, 1.268, 8.171], [7.545, 1.086, 0.152], [1.594, 6.601, 5.589], [7.877, 8.253, 8.479], [10.234, 6.557, 8.849], [4.835, 0.169, 5.518], [7.501, 11.023, 9.129], [5.441, 2.759, 10.784], [7.607, 4.574, 4.648]], "Si": [[10.405, 2.018, 9.914], [2.518, 4.658, 10.981], [2.612, 2.931, 9.392], [5.494, 5.333, 2.115], [11.089, 5.051, 8.98], [2.616, 6.88, 0.681], [10.932, 9.873, 8.936], [0.868, 10.811, 4.0], [8.457, 8.016, 5.611], [6.075, 5.578, 8.874], [2.072, 8.972, 3.358], [3.985, 6.99, 7.184], [0.468, 7.845, 6.02], [3.102, 2.314, 3.034], [0.819, 8.033, 1.572], [5.966, 6.911, 0.396], [1.757, 5.185, 6.521], [1.152, 1.151, 9.461], [3.855, 3.841, 7.666], [4.827, 4.42, 0.065], [3.944, 10.015, 2.503], [6.367, 8.4, 7.628], [2.232, 0.318, 2.24], [8.879, 4.895, 5.755], [9.725, 5.783, 0.493], [1.77, 4.186, 2.75], [9.035, 9.533, 0.217], [10.395, 2.543, 0.808], [7.028, 5.931, 3.75], [10.163, 10.268, 3.067], [1.554, 11.22, 0.052], [7.412, 10.941, 1.008], [5.268, 0.113, 3.816], [1.155, 0.722, 5.983], [5.218, 1.514, 6.498], [2.838, 7.176, 4.526], [3.488, 9.158, 8.338], [3.459, 10.048, 10.532], [8.49, 3.899, 1.157], [0.031, 7.748, 8.284], [11.323, 9.557, 11.334], [8.24, 1.096, 9.902], [10.592, 1.173, 2.66], [3.316, 5.877, 2.69], [5.81, 7.657, 4.79], [5.433, 2.299, 2.809], [6.698, 2.455, 0.757], [9.006, 0.8, 4.317], [8.679, 6.714, 8.182], [10.542, 6.625, 2.486], [8.235, 2.131, 6.305], [4.044, 1.584, 10.687], [9.818, 0.538, 6.637], [1.578, 10.766, 7.88], [0.555, 4.309, 0.796], [7.41, 10.841, 3.307], [6.255, 3.511, 4.685], [6.537, 8.738, 2.79], [11.059, 4.678, 3.582], [4.309, 8.527, 0.658], [5.758, 11.087, 8.933], [8.143, 7.553, 0.907], [8.609, 7.567, 3.338], [0.012, 3.483, 6.24], [8.567, 9.639, 9.286], [2.662, 2.385, 5.337], [8.562, 3.878, 8.632], [5.979, 2.668, 9.05]]}}, "structure_relaxed_by_dft": {"cubic_cell_side_angstrom": 11.347, "positions_angstrom": {"H": [[8.29, 3.751, 2.669], [1.168, 9.118, 5.981], [0.174, 1.909, 3.538], [1.37, 7.344, 8.838], [9.344, 9.069, 6.355], [10.762, 7.884, 4.975], [0.865, 5.383, 9.878], [5.128, 4.402, 5.04], [3.603, 1.567, 0.72], [10.305, 3.724, 2.831], [6.208, 10.193, 0.488], [4.458, 10.645, 5.925]], "N": [[10.41, 4.47, 5.19], [6.595, 2.297, 5.9], [5.521, 5.714, 10.49], [4.244, 7.492, 5.499], [3.978, 2.67, 6.373], [4.624, 0.009, 10.241], [5.553, 6.894, 7.896], [7.771, 5.401, 8.888], [5.253, 9.653, 8.126], [10.078, 3.699, 9.401], [6.82, 8.493, 5.989], [8.737, 6.485, 6.514], [11.136, 1.757, 6.39], [0.439, 4.638, 7.501], [5.444, 4.084, 8.269], [8.752, 3.662, 6.969], [3.268, 5.423, 7.267], [7.623, 2.571, 9.206], [1.64, 3.706, 5.639], [5.478, 1.264, 8.169], [7.485, 1.074, 0.122], [1.607, 6.587, 5.562], [7.875, 8.253, 8.529], [10.242, 6.544, 8.867], [4.831, 0.147, 5.51], [7.5, 11.012, 9.127], [5.438, 2.785, 10.783], [7.61, 4.579, 4.675]], "Si": [[10.412, 2.006, 9.928], [2.507, 4.664, 10.988], [2.617, 2.957, 9.372], [5.545, 5.381, 2.123], [11.096, 5.031, 8.99], [2.622, 6.892, 0.663], [10.947, 9.858, 8.858], [0.861, 10.823, 3.925], [8.497, 8.035, 5.71], [6.055, 5.582, 8.878], [2.043, 8.963, 3.352], [3.993, 7.004, 7.168], [0.465, 7.81, 6.01], [3.113, 2.344, 2.986], [0.801, 8.039, 1.523], [5.995, 6.93, 0.373], [1.752, 5.181, 6.511], [1.168, 1.161, 9.418], [3.861, 3.843, 7.638], [4.809, 4.432, 0.077], [3.901, 10.006, 2.472], [6.378, 8.405, 7.646], [2.243, 0.341, 2.208], [8.867, 4.905, 5.794], [9.69, 5.753, 0.551], [1.732, 4.216, 2.754], [9.11, 9.595, 0.265], [10.392, 2.517, 0.812], [7.087, 5.977, 3.8], [10.091, 10.294, 3.121], [1.57, 11.251, 0.029], [7.405, 10.934, 0.989], [5.247, 0.057, 3.797], [1.162, 0.697, 5.91], [5.212, 1.498, 6.491], [2.852, 7.169, 4.488], [3.475, 9.18, 8.313], [3.459, 10.038, 10.519], [8.496, 3.855, 1.205], [0.036, 7.716, 8.263], [0.014, 9.579, 11.241], [8.231, 1.09, 9.895], [10.545, 1.166, 2.667], [3.337, 5.858, 2.657], [5.846, 7.676, 4.787], [5.451, 2.269, 2.815], [6.693, 2.464, 0.749], [8.927, 0.871, 4.298], [8.669, 6.706, 8.238], [10.517, 6.672, 2.537], [8.214, 2.112, 6.403], [4.04, 1.596, 10.665], [9.815, 0.508, 6.568], [1.605, 10.779, 7.823], [0.513, 4.32, 0.788], [7.398, 10.831, 3.272], [6.264, 3.508, 4.696], [6.687, 8.636, 2.71], [11.057, 4.72, 3.63], [4.333, 8.548, 0.642], [5.755, 11.085, 8.934], [8.185, 7.571, 0.765], [8.692, 7.676, 3.461], [0.011, 3.468, 6.245], [8.579, 9.639, 9.328], [2.662, 2.381, 5.303], [8.548, 3.879, 8.658], [5.962, 2.677, 9.045]]}}, "run_times": ["melt and quenches on learned NEPs in LAMMPS, and an anneal on PET-MAD-S 1.6, 6 runs (108 atoms): 5,626 to 7,739 s each on 4 vCPUs (AMD EPYC).", "r²SCAN+rVV10 relaxation in VASP, 6 runs (108 atoms): 487 to 1,054 s each on 16 vCPUs (AMD EPYC).", "r²SCAN response to a field in VASP, with no result: 7,398 s on 16 vCPUs (AMD EPYC).", "r²SCAN+rVV10 elastic constants in VASP, 6 runs (108 atoms): 558 to 1,453 s each on 16 vCPUs (AMD EPYC, Intel Xeon).", "HSE06 levels in VASP, 4 runs (108 atoms): 121 to 207 s each on 16 vCPUs (AMD EPYC).", "r²SCAN optical spectrum in VASP, 4 runs (108 atoms): 276 to 658 s each on 16 vCPUs (AMD EPYC).", "r²SCAN response to a field in VASP, 3 runs (108 atoms): 1,496 to 2,728 s each on 16 vCPUs (AMD EPYC).", "r²SCAN response to a field in VASP (again, by damped steps, as the Born charges had missed their sum rule) (108 atoms): 5,696 s on 16 vCPUs (AMD EPYC).", "r²SCAN+rVV10 force constants in VASP, 3 runs (108 atoms): 530 to 591 s each on 16 vCPUs (AMD EPYC)."]}